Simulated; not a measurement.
{"formula": "Ca2YNbO6", "space_group": "P2_1/c", "property": "effective masses", "method": {"name": "r²SCAN without spin–orbit coupling or phonons, as the bare bands' conductivity masses, averaged over each edge's carriers at 300 K", "program": "Our DFT code and BoltzTraP2 26.3.1", "known_error": "We have no test on bands as narrow as its holes', whose masses depend strongly on the functional, and whose real carriers often hop as small polarons, while in our tests the electrons' masses of 12 semiconductors were 8% off HSE06's."}, "notes": ["A carrier's mass is the harmonic mean over directions.", "The distance to the next band is the least at one k-point, among the states within 0.1 eV of the edge.", "Coordinates of k are in the reciprocal axes of the conventional cell.", "The remaining notes are on the crystal's structure and ground state.", "In a wide-gap oxide of Ti, V, Nb, Ta, Mo or W, the gap in r²SCAN is typically 0 to 15% below the measured edge of absorption, by our tests."], "structure": {"cell": {"a": 5.582, "b": 5.817, "c": 9.787, "beta": 124.66}, "sites": [["Ca", "4e", 0.2618, 0.0546, 0.7465], ["Y", "2a", 0, 0, 0], ["Nb", "2d", 0.5, 0, 0.5], ["O", "4e", 0.1531, 0.0489, 0.2666], ["O", "4e", 0.2655, 0.6835, 0.0548], ["O", "4e", 0.3877, 0.2148, 0.0663]], "relaxed_in": "r²SCAN", "starting_structure": "a calculated one from the Materials Project"}, "values": {"electron_mass_mₑ": 1.2, "electron_masses_by_direction_mₑ": {"along b": 1.0, "at 12° from a": 1.3, "at 12° from the normal to the ab plane": 1.4}, "electron_density_of_states_mass_mₑ": 1.2, "effective_density_of_conduction_states_at_300_K_per_cm3": 3.3e+19, "conduction_bottom_at": "Γ", "distance_to_the_next_conduction_band_eV": 0.07, "hole_mass_mₑ": 4.3, "hole_masses_by_direction_mₑ": {"at 9° from the normal to the ab plane": 2.1, "along b": 8.0, "at 9° from a": 11}, "hole_density_of_states_mass_mₑ": 8.9, "effective_density_of_valence_states_at_300_K_per_cm3": 6.7e+20, "valence_top_at": "zone-boundary point k = (0.5, 0, 0)", "distance_to_the_next_valence_band_eV": 0.0}, "ground_state": {"method": "r²SCAN", "program": "our DFT code", "energy_above_hull_meV_per_atom": 10, "magnetic_order": "none"}, "notes_on_the_results": {"notes": ["The remaining notes are on the crystal's structure and ground state.", "An estimate puts this formula's other structure higher. It rests on a stored DFT result in VASP's r²SCAN, shifted by a fit to the scale of our DFT code's r²SCAN. Only the shift depends on a structure that a learned potential relaxed."]}, "run_times": {"this_property": ["Our DFT code, r²SCAN single point with band energies, 5 runs (20 atoms, 36 k-points): from 9 s (bands at 63 k-points) to 26 s (bands at 320 k-points) on 16 vCPUs (AMD EPYC), summing to 89 s.", "BoltzTraP2, band interpolation and Boltzmann transport (20 atoms, 14 bands, 579 irreducible k-points): 9 s on 4 vCPUs (AMD EPYC).", "Together these used 24 vCPU-minutes."]}}